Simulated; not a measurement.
{"formula": "Nb4Fe2N", "space_group": "Fd-3m", "property": "plasma frequency and Fermi velocity", "method": {"name": "r²SCAN", "program": "The DFT code and BoltzTraP2 26.3.1", "known_error": "In our tests on 28 metals, its plasma frequencies missed the measured ones by 13% in the median and were mostly too high, most of all in the magnets Fe and FeSn, at 1.7 and 2.6 times the measured."}, "notes": ["BoltzTraP2 interpolated the bands from 897 irreducible k-points. The sums over the Fermi surface are at 300 K, without spin–orbit coupling. The plasma frequency is Drude's, unscreened. All electrons are taken to have one mean free path λ, which isn't calculated. Correlations that make electrons heavier are left out.", "These are the figures of the magnetic order that is given, and can change much with that order.", "The remaining notes are on the crystal's structure and ground state.", "r²SCAN can give a metal moments that are too large, or that the real one lacks, and can choose the wrong order."], "values": {"plasma_frequency_eV": 1.47, "rms_fermi_velocity_1e5_m_per_s": 1.26, "resistivity_times_mean_free_path_1e-16_ohm_m2": 33.1, "spin_polarisation_of_current_percent": 7}, "structure": {"origin_choice": 2, "cell": {"a": 11.687}, "sites": [["Nb", "16c", 0, 0, 0], ["Nb", "48f", 0.4403, 0.125, 0.125], ["Fe", "32e", 0.2065, 0.2065, 0.2065], ["N", "16d", 0.5, 0.5, 0.5]], "relaxed_in": "r²SCAN", "starting_structure": "a calculated one from the Materials Project"}, "ground_state": {"method": "r²SCAN", "program": "dft", "energy_above_hull_meV_per_atom": 0, "magnetic_order": "ferromagnetic"}, "notes_on_the_results": {"notes": ["The mean plasma frequency is 1.08 eV for the majority spin and 1.00 eV for the minority spin, which add in squares. In these sums the two spins have 0.17 and 0.57 states per eV and atom, with root-mean-square velocities of 1.94 and 0.98 × 10⁵ m/s. With one relaxation time, the current's spin polarisation is 7%, in favour of the majority spin."]}, "run_times": {"this_property": ["r²SCAN single point with band energies, 20 runs (28 atoms, 6×6×6 k-mesh, spin-polarised): from 22 s (bands at 16 k-points) to 1.8 min (bands at 225 k-points) on 16 vCPUs (AMD EPYC), summing to 27 min.", "BoltzTraP2, band interpolation and Boltzmann transport, 6 runs (28 atoms, 30 bands): from 4 s (56 irreducible k-points) to 28 s (897 irreducible k-points) on 4 vCPUs, summing to 67 s.", "Together these used 7.3 vCPU-hours."]}}